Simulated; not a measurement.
{"formula": "Mg5CrRh6", "space_group": "Immm", "property": "magnetic ground state among collinear orders", "method": {"name": "r²SCAN", "program": "dft", "known_error": "On metals of V to Ni other than oxides and halides in our tests, it told rightly whether a magnet has a net moment or is an antiferromagnet in 82 of 96, made strong magnets' net moments 14% too large on average, and gave moments to 13 of 22 that have no magnetic order. Its competing phases and elements may have used any of our builds. Put on one zero, their energies agreed within 0.13 meV per atom in nine of ten, but about one magnetic run in fifty ended in another state."}, "notes": ["The moments are spins alone, and a site's is that within a sphere whose radius is about 0.4 of its atom's shortest bond.", "A label such as Rh2 counts that element's sites, in the structure's order.", "r²SCAN puts the magnetic metals Cr, Fe and Co too low in energy beside many of their compounds, so one that has been made can seem unstable, most of all where that element is among its competing phases.", "Plain r²SCAN's moments in the antiferromagnetic metals that we tested were about right where the measured ones are large, but 1 to 2 μB too high where those are about 2 μB or less. Plain r²SCAN also gives moments, small or large, to many metals that have no magnetic order."], "caution": "Some of these results are doubtful; see the notes after them.", "structure": {"cell": {"a": 4.335, "b": 6.16, "c": 13.016}, "sites": [["Mg", "2a", 0, 0, 0], ["Mg", "4i", 0, 0, 0.3317], ["Mg", "4j", 0.5, 0, 0.1664], ["Cr", "2d", 0.5, 0, 0.5], ["Rh", "4h", 0, 0.2411, 0.5], ["Rh", "8l", 0, 0.2548, 0.1627]], "relaxed_in": "r²SCAN", "starting_structure": "a guess, made by putting other elements into another crystal's structure, and relaxing or resizing it with learned potentials"}, "values": {"magnetic_order": "antiferromagnetic", "kind_of_order_is_decided_in_this_method": true, "net_moment_μB_per_formula_unit": 0.0, "site_moments_μB": {"Cr": [2.61, -2.61], "Rh2": [0.04, -0.04]}, "list_of_orders": [{"order": "the ground state's order (spins opposed in all of the Cr–Cr pairs at 4.34 Å, none at 6.16 Å and half at 7.52 Å)", "energy_meV_per_magnetic_atom": -8.5}, {"order": "spins opposed in none of the Cr–Cr pairs at 4.34 Å, none at 6.16 Å and all at 7.52 Å", "energy_meV_per_magnetic_atom": -1.0}, {"order": "parallel spins", "energy_meV_per_magnetic_atom": 0}, {"order": "spins opposed in all of the Cr–Cr pairs at 4.34 Å, all at 6.16 Å and half at 7.52 Å", "energy_meV_per_magnetic_atom": 17.0}]}, "ground_state": {"method": "r²SCAN", "program": "dft", "energy_above_hull_meV_per_atom": 5}, "notes_on_the_results": {"notes": ["By their coarse meshes of k-points, the list's energies can be several meV off.", "Spins are opposed in all of the Cr–Cr pairs at 4.34 Å and in none at 6.16 Å. The spins form alternating (101) layers, 4.1 Å apart.", "This is the lowest state found from six collinear starts. The list's distances and energies, per Cr, are from rougher runs with fewer k-points, on the structure relaxed from parallel spins. With the two compared states relaxed and with the full k-points, this state lies 7.9 meV per Cr below parallel spins. The list leaves out further states, from +38 up."]}}